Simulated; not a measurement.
{"formula": "CaNi2Al", "space_group": "P6_3/mmc", "property": "plasma frequency and Fermi velocity", "method": {"name": "r²SCAN", "program": "The DFT code and BoltzTraP2 26.3.1", "known_error": "In our tests on 28 metals, its plasma frequencies missed the measured ones by 13% in the median and were mostly too high, most of all in the magnets Fe and FeSn, at 1.7 and 2.6 times the measured."}, "notes": ["BoltzTraP2 interpolated the bands from 5082 irreducible k-points. The sums over the Fermi surface are at 300 K, without spin–orbit coupling. The plasma frequency is Drude's, unscreened. All electrons are taken to have one mean free path λ, which isn't calculated. Correlations that make electrons heavier are left out."], "values": {"plasma_frequency_eV": 5.49, "rms_fermi_velocity_1e5_m_per_s": 5.97, "resistivity_times_mean_free_path_1e-16_ohm_m2": 10.0, "lowest_plasma_frequency_eV": 3.26, "highest_plasma_frequency_eV": 6.32, "resistivity_times_mean_free_path_along_best_axis_1e-16_ohm_m2": 7.72, "resistivity_times_mean_free_path_along_worst_axis_1e-16_ohm_m2": 24.8}, "structure": {"cell": {"a": 4.109, "c": 9.847}, "sites": [["Ca", "2c", "1/3", "2/3", 0.25], ["Ni", "4f", "1/3", "2/3", 0.5345], ["Al", "2a", 0, 0, 0]], "relaxed_in": "r²SCAN", "starting_structure": "a calculated one from the Alexandria database"}, "ground_state": {"method": "r²SCAN", "program": "dft", "energy_above_hull_meV_per_atom": 41, "magnetic_order": "none"}, "notes_on_the_results": {"notes": ["The plasma frequency is 6.32 eV in the ab plane and 3.26 along c, with a root mean square of 5.49. On their own k-mesh, these sums have 0.58 states per eV and atom at the Fermi level.", "The resistivity times λ is 7.72 × 10⁻¹⁶ Ω m² in the ab plane and 24.8 along c, with a harmonic mean of 10.0."]}, "run_times": {"this_property": ["r²SCAN single point with band energies, 2 runs (8 atoms, 400 k-points): 14 s (bands at 48 k-points) and 18 s (bands at 120 k-points) on 4 vCPUs (AMD EPYC).", "r²SCAN single point with band energies, 13 runs (8 atoms, 400 k-points): from 8 s (bands at 312 k-points) to 23 s (bands at 1,271 k-points) on 16 vCPUs (AMD EPYC), summing to 2.8 min.", "BoltzTraP2, band interpolation and Boltzmann transport, 5 runs (8 atoms, 6 bands): from 5 s (120 irreducible k-points) to 30 s (1,840 irreducible k-points) on 4 vCPUs (AMD EPYC), summing to 58 s.", "BoltzTraP2, band interpolation and Boltzmann transport (8 atoms, 6 bands, 5,082 irreducible k-points): 2.7 min on 32 vCPUs (Intel Xeon).", "Together these used 2.3 vCPU-hours."]}}